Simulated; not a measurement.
{"formula": "CdGaPS", "space_group": "R3m", "property": "point defect", "of": {"defect": "S vacancy"}, "method": {"name": "r²SCAN supercell at one k-point, searched from several starting structures in PBEsol, corrected for its size, and set against HSE06's band edges", "program": "VASP 6.6.1, with our DFT code for the band edges and the permittivity, and pydefect 0.10.1 for the correction", "known_error": "Seven anion vacancies' levels were 0.6 eV from measured ones on average; formation energies were 0.5 eV off for Schottky and Frenkel pairs, nearly all in halides, and a like calculation of neutral oxygen vacancies was 0.8 eV off."}, "notes": ["Charges from +2 to −4 were calculated, in a supercell of 48 atoms whose images lie 10.6 Å apart. There, at one mean-value k-point, away from Γ, VASP relaxed 20 defect structures with PBEsol, and then, with r²SCAN, the best at each charge that the defect held. A relaxation stops, often at its first step in the second functional, once it is predicted to gain under 4 meV more in the first or 8 meV in the second, and that gain is counted. One that runs out of steps may have up to 50 meV left. The size correction (after Kumagai and Oba) uses a static permittivity of 10.5 to 10.6 by axis.", "Only the nearest neighbours are listed, so longer bonds may be left out.", "The remaining notes are on the crystal's structure and ground state.", "The gap in r²SCAN is typically 20 to 30% too narrow, by our tests."], "caution": "Some of these results are doubtful; see the notes after them.", "values": {"host_band_gap_eV": 2.13, "stable_charges": [2, 0], "transition_levels": [{"charges": "+2/0", "above_valence_band_eV": 0.49, "below_conduction_band_eV": 1.64}], "formation_energy_with_fermi_level_at_valence_band_top_eV": {"+2": -0.18, "+1": 0.6, "0": 0.8, "-1": 2.93, "-2": 5.21}, "formation_energy_with_fermi_level_in_mid_gap_eV": 0.8, "growth_for_these_energies": {"favours_the_defect": "most", "chemical_potentials_from_elements_at_0_K_eV": {"S": -1.62}, "in_equilibrium_with": ["the phases into which the crystal would decompose, in its place", "elemental Cd", "solid CdS from the Materials Project"]}, "opposite_growth": {"chemical_potentials_from_elements_at_0_K_eV": {"S": -0.73}, "in_equilibrium_with": ["the phases into which the crystal would decompose, in its place", "elemental P", "solid CdS from the Materials Project", "solid GaP from the Materials Project", "solid CdGa₂S₄ from the Materials Project"], "adds_to_formation_energy_eV": 0.89}, "capture_of_a_carrier": {"charge_before": 2, "captures": "electron", "zero_phonon_line_eV": 1.35, "relaxation_energy_eV": 0.85, "mean_phonon_energy_meV": 11, "huang_rhys_factor": 76.9, "classical_barrier_to_nonradiative_capture_eV": 0.07, "emission_peak_if_radiative_eV": 0.5, "emission_width_at_300_K_eV": 0.5}}, "structure": {"cell": {"a": 3.949, "c": 19.997}, "sites": [["Cd", "3a", 0, 0, 0], ["Ga", "3a", 0, 0, 0.4949], ["P", "3a", 0, 0, 0.1261], ["S", "3a", 0, 0, 0.6112]], "relaxed_in": "r²SCAN", "starting_structure": "a calculated one, made by putting other elements into a structure from the Materials Project or the Crystallography Open Database and relaxing it with the learned potential PET-OMat"}, "ground_state": {"method": "r²SCAN", "program": "our DFT code", "energy_above_hull_meV_per_atom": 39, "magnetic_order": "none"}, "notes_on_the_results": {"notes": ["Aligned by the mean electrostatic potential, HSE06's valence-band top lies 0.29 eV below r²SCAN's, and its conduction-band bottom 0.17 eV above r²SCAN's, whose gap is 1.67 eV with the supercell's settings. Unless it is said below, a deep level stays put while those edges move, so its depth changes by that edge's shift.", "The level (+2/0) takes more than one electron at once (negative U), and there the charge +1 lies 0.29 eV higher. No negative state was found to be stable in the gap (though −1 misses by under 0.01 eV).", "At a charge of +2, its nearest Ga (at first 2.33 Å away) moves about 0.5 Å outwards, and its 3 nearest Cd (at first 2.54 Å away) move about 0.35 Å outwards. At a charge of 0, its nearest Ga (at first 2.33 Å away) moves about 0.2 Å outwards, and its 3 nearest Cd (at first 2.54 Å away) move about 0.55 Å inwards.", "At a charge of −2 it or the atoms near it can rearrange, but the best such structure that was found misses being stable by 0.15 eV where it comes nearest: one Cd atom nearby moves 1.1 Å towards the site, and then has 2 S at 2.68 Å, 1 Ga at 2.74 Å, 2 Cd at 2.99 to 3.04 Å and 1 P at 3.09 Å, while one other Cd atom moves 0.6 Å towards the site.", "These energies put the crystal 39 meV per atom above its competing phases of other formulas, so it is taken as level with them, which narrows the chemical potentials' range or fixes them.", "At a charge of +2 the defect can capture an electron from the conduction-band bottom, which frees 1.35 eV. The atoms then move, by 11.5 amu^½ Å in mass-weighted distance, and give 0.85 eV to phonons, so the emission peaks at 0.50 eV. Of that relaxation, 0.05 eV is the correction for the cell's size, mostly for the ions' polarisation beyond it. The motion and its forces are only those within the cell. By the forces that set off that motion, the phonons' mean energy is 11 meV, and so the Huang–Rhys factor is 77. That makes the band 0.23 eV wide at half its height in the cold, and 0.50 eV at 300 K. The two states' parabolas cross 0.07 eV up, which is the classical barrier to capture without light. Any error in HSE06's gap passes into these energies. This capture is at the level (+2/+1), 0.78 eV above the valence-band top and 1.35 eV below the conduction-band bottom. That isn't among the levels above, since the state at a charge of +1 misses being stable by 0.29 eV where it comes nearest. In that state, with one unpaired electron and 57% of the atoms' spin on three Cd and three P, its nearest Ga (at first 2.33 Å away) moves about 0.4 Å outwards, and its 3 nearest Cd (at first 2.54 Å away) move about 0.25 Å inwards. Stiff modes rule the phonons' mean energy, so the Huang–Rhys factor is a lower bound. In our tests in GaN, this method's emission peaks were 0.15 to 0.9 eV too low.", "These numbers aren't settled, and are only for information. With the Fermi level at the valence-band top, the formation energy came out at 12.01 eV at a charge of −4.", "With the Fermi level at the valence-band top, the formation energy is 8.66 eV at a charge of −3. By these runs that charge is never stable, and in a larger cell the defect may not keep it.", "With the Fermi level less than 0.09 eV above the valence-band top its energy is below zero, so it would form until it had pushed the Fermi level back."]}, "run_times": {"this_property": ["Our DFT code, r²SCAN single point (4 atoms, 108 k-points): 5 s on 4 vCPUs (AMD EPYC).", "Our DFT code, HSE06 single point (4 atoms, 108 k-points): 11 s on 16 vCPUs (AMD EPYC).", "Our DFT code, r²SCAN single point with band energies (4 atoms, 256 k-points, bands at 4 k-points): 8 s on 4 vCPUs (AMD EPYC).", "Our DFT code, r²SCAN DFPT Γ-point phonons, permittivity and Born charges with their ground state (4 atoms, 196 k-points, 784-point k-mesh for the density and further k-points of its own for the field's response): 95 s on 4 vCPUs (AMD EPYC).", "pydefect, finite-size charge corrections, 25 runs: 2 to 3 s each on 4 vCPUs (AMD EPYC), summing to 63 s.", "Its runs, timed or not, include those on the perfect crystal, and any on an element, but not those behind its hull of competing phases."]}}